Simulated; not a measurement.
{"formula": "Rb2AgInAs2", "space_group": "Ibam", "property": "relaxed structure and formation energy", "method": {"name": "r²SCAN+rVV10", "program": "dft"}, "notes": ["A learned potential took the relaxation's first steps, and DFT finished it. No distortion of lower symmetry was looked for, except any that an order of spins or orbitals brings, so the crystal may be unstable against one.", "The hull is built from a list of measured and predicted phases of these elements, in the same method. Most of those were relaxed by a learned potential and then loosely by DFT, which in a few left the potential's cell as it was.", "In our tests the cohesive energies of 22 transition metals missed by 0.4 eV per atom on average, and a compound carries its elements' errors in proportion.", "The formation energy is relative to bcc Rb, fcc Ag, fcc In and grey As.", "Our list of phases has no other structure of this formula, so none was compared."], "caution": "Some of these results are doubtful; see the notes after them.", "structure": {"cell": {"a": 6.463, "b": 16.159, "c": 6.551}, "sites": [["Rb", "8j", 0.2286, 0.1742, 0], ["Ag", "4a", 0, 0, 0.25], ["In", "4b", 0.5, 0, 0.25], ["As", "8j", 0.2329, 0.4029, 0]], "relaxed_in": "r²SCAN+rVV10", "before_relaxation": {"source": "a calculated one from the Alexandria database", "space_group": "Ibam", "cell": {"a": 6.554, "b": 16.586, "c": 6.661}, "sites": [["Rb", "8j", 0.2301, 0.172, 0], ["Ag", "4a", 0, 0, 0.25], ["In", "4b", 0.5, 0, 0.25], ["As", "8j", 0.2335, 0.404, 0]]}}, "values": {"formation_energy_eV_per_atom": -0.467, "energy_above_hull_meV_per_atom": 28, "cohesive_energy_eV_per_atom": 2.73, "band_gap_eV": 0.59, "gap_is_direct": false, "least_direct_gap_eV": 0.64, "density_g_per_cm3": 5.28, "volume_Å3_per_atom": 28.51, "magnetic_order": "none", "dimensions_of_bonding": 3, "is_polar": false, "nearest_neighbours_Å": {"In–As": 2.72, "Ag–As": 2.85, "Rb–As": 3.44}, "neighbours": {"Rb": "5 As at 3.44 to 3.70 Å, 2 Ag at 3.58 Å and 2 In at 3.70 Å [1 more As at 4.39 Å]", "Ag": "4 As at 2.85 Å, 2 In at 3.23 Å, 2 Ag at 3.28 Å and 4 Rb at 3.58 Å [AgAs₄ tetrahedron, angles 105 to 113°]", "In": "4 As at 2.72 Å, 2 Ag at 3.23 Å and 2 In at 3.28 Å [InAs₄ tetrahedron, angles 106 to 113°]", "As": "2 In at 2.72 Å, 2 Ag at 2.85 Å and 5 Rb at 3.44 to 3.70 Å"}, "lowest_mixture_of_other_formulas": [{"formula": "Rb3In2As3", "space_group": "Cmce", "share_of_atoms": 0.667, "formation_energy_eV_per_atom": -0.592, "structure_is_by_analogy": true}, {"formula": "Rb3Ag3As2", "space_group": "R-3m", "share_of_atoms": 0.133, "formation_energy_eV_per_atom": -0.416, "structure_is_by_analogy": true}, {"formula": "Ag", "share_of_atoms": 0.117}, {"formula": "Rb2As3", "space_group": "Fmmm", "share_of_atoms": 0.083, "formation_energy_eV_per_atom": -0.538, "structure_is_from": "the Materials Project"}], "energy_above_that_mixture_meV_per_atom": 28}, "notes_on_the_results": {"notes": ["With a gap as narrow as this crystal's, r²SCAN+rVV10 can put the wrong valley lowest, as it does in Ge.", "Through its 4 As, Ag shares edges with 2 Ag and 2 In, and corners with 4 In. Through its 4 As, In shares edges with 2 Ag and 2 In, and corners with 4 Ag. That count leaves out Rb.", "No moments survive from a start with parallel spins.", "The band gap is indirect, from the zone-boundary point k = (0, 1, 0) to Γ. The least direct gap lies at Γ. Here k is in the reciprocal axes of the conventional cell.", "At its size, the gap in r²SCAN+rVV10 is typically 20 to 40% too narrow, by our tests, and can be under half the real one."], "on_the_method": {"known_error": "On compounds with a large volume per atom in our tests, it missed measured formation enthalpies by 0.06 eV per atom and volumes by 1.7% on average. Its competing phases and elements may have used any of our builds. Put on one zero, their energies agreed within 0.13 meV per atom in nine of ten, but about one magnetic run in fifty ended in another state."}}, "run_times": {"relaxation_and_ground_state": ["The learned potential PET-MAD, first guess at the structure, which DFT may not use (12 atoms): 9 s on 4 vCPUs (Intel Xeon).", "r²SCAN+rVV10 single point, 3 runs (12 atoms): from 18 s (128 k-points) to 25 s (32 k-points, spin-polarised) on 4 vCPUs (Intel Xeon), summing to 64 s.", "r²SCAN+rVV10 relaxation (12 atoms, 64 k-points, 6 steps): 15 s on 16 vCPUs (Intel Xeon).", "r²SCAN+rVV10 single point with band energies (12 atoms, 64 k-points, bands at 81 k-points): 14 s on 16 vCPUs (Intel Xeon).", "r²SCAN+rVV10 single point with band energies (12 atoms, 64 k-points, bands at 10 k-points): 20 s on 4 vCPUs (Intel Xeon).", "Together these used 14 vCPU-minutes."]}}